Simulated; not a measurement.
{"formula": "ZnIn4Ga", "space_group": "I422", "property": "surface energy and work function", "of": {"face": "(1 0 1)", "terminations": ["In, with Ga at 0.41 Å beneath it as cut", "In, with Zn at 0.41 Å beneath it as cut"]}, "method": {"name": "r²SCAN on a slab", "program": "dft", "known_error": "In our r²SCAN tests, work functions were 0.2 eV too low on average and up to 0.7 (37 faces of 16 crystals), and five elements' mean surface energies within 21% of measurement; compounds' are untested."}, "notes": ["The surface stress is rough: in our test on one face of a metal, it went from 0.8 to 1.9 N/m with the mesh and the thickness.", "The cut breaks 22.1 In–In (3.09 to 3.54 Å), 6.3 In–Ga (3.00 Å), 6.3 Zn–In (3.00 Å) and 3.2 Zn–Ga (2.78 Å) bonds per nm², for the two new faces together.", "The slab's two sides differ, so its energy and stress are their means, and any pair of numbers is in the order of the terminations.", "The slab is bare and stoichiometric. A learned potential (PET-OMat) chose its cut and starting positions, from which r²SCAN relaxed it, with its middle held. A reconstruction may have been missed, and no other thickness was tried."], "structure": {"cell": {"a": 7.047, "c": 5.557}, "sites": [["Zn", "2a", 0, 0, 0], ["In", "8j", 0.1552, 0.6552, 0.25], ["Ga", "2b", 0, 0, 0.5]], "relaxed_in": "r²SCAN", "starting_structure": "a calculated one from the Alexandria database", "slab": {"atoms": 24, "thickness_A": 17.5, "surface_cell": {"a": 5.71, "b": 5.71, "gamma": 76.3}}}, "values": {"mean_surface_energy_J_per_m2": 0.45, "work_function_eV": [4.11, 4.06], "mean_tensile_surface_stress_averaged_over_directions_N_per_m": 0.9, "outer_atoms_move_out_from_slab_middle_A": [{"In": -0.15}, {"In": -0.13}]}, "ground_state": {"method": "r²SCAN", "program": "dft", "energy_above_hull_meV_per_atom": 59, "magnetic_order": "none"}, "notes_on_the_results": {"notes": ["Another cut of this face gives 0.45 J/m², as the mean of its two sides.", "Another cut of this face gives 0.43 J/m²."]}, "run_times": {"this_property": ["The learned potential PET-OMat, first guess at the structure, which DFT may not use (6 atoms): 13 s on 4 vCPUs (AMD EPYC).", "The learned potential PET-OMat, screening and relaxations of candidate slabs, 3 runs (at most 112 atoms): from 54 s (1 face) to 4.8 min (13 faces) on 16 vCPUs (AMD EPYC), summing to 6.6 min.", "r²SCAN relaxation in a fixed cell, 8 runs (cell with vacuum): from 59 s (18 atoms, 49 k-points, 4 steps) to 4.8 min (48 atoms, 30 k-points, 6 steps) on 16 vCPUs, summing to 18 min.", "r²SCAN single point, 13 runs: from 55 s (18 atoms, 100 k-points, cell with vacuum) to 3.7 min (48 atoms, 50 k-points, cell with vacuum) on 16 vCPUs, summing to 25 min.", "r²SCAN single point, 3 runs (6 atoms): from 1.8 min (1,400 k-points) to 2.8 min (1,520 k-points) on 4 vCPUs (Intel Xeon), summing to 6.4 min.", "Together these used 14 vCPU-hours.", "These runs were for 8 cuts of its faces together."]}}